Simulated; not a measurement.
{"formula": "Li3SmSb2", "space_group": "P-3m1", "property": "point defect", "of": {"defect": "O on Sb's site"}, "method": {"name": "HSE06 supercell at one k-point, with the atoms held where r²SCAN left them after a search in PBEsol, and corrected for its size", "program": "VASP 6.6.1, with our DFT code for the band gap and the permittivities, and pydefect 0.10.1 for the correction", "known_error": "Twenty donors' levels were 0.13 eV from measured ones on average, but the eight deeper than 0.1 eV were 0.3 off and the worst 1.2; those tests had no host whose gap r²SCAN closes."}, "notes": ["Charges from +1 to −1 were calculated, in a supercell of 54 atoms whose images lie 10.7 Å apart. There, at one mean-value k-point, away from Γ, VASP relaxed eleven defect structures with PBEsol, and then, with r²SCAN, the best at each charge that the defect held. A relaxation stops, often at its first step in the second functional, once it is predicted to gain under 4 meV more in the first or 8 meV in the second, and that gain is counted. One that runs out of steps may have up to 50 meV left. The size correction (after Kumagai and Oba) uses a static permittivity of 26 to 29 by axis, from our DFT code's perturbation theory with r²SCAN. That functional gives this crystal next to no gap, so the permittivity is a rough one, from a coarse k-mesh that avoids the points of high symmetry, and with the response to a field in HSE06.", "The remaining notes are on the crystal's structure and ground state.", "Sm is calculated as trivalent, with its 4f electrons held in the core, so their moment and levels are left out. Its PAW file is pslibrary's, regenerated with an added f projector that was set by agreement with VASP.", "The ground state's values with spin–orbit coupling are our DFT code's without it, plus the changes that VASP finds in r²SCAN, since our DFT code can't add it with our PAW files that hold 4f electrons in the core."], "caution": "Some of these results are doubtful; see the notes after them.", "structure": {"cell": {"a": 4.567, "c": 7.279}, "sites": [["Li", "1a", 0, 0, 0], ["Li", "2d", "1/3", "2/3", 0.1463], ["Sm", "1b", 0, 0, 0.5], ["Sb", "2d", "1/3", "2/3", 0.7526]], "relaxed_in": "r²SCAN", "starting_structure": "a calculated one from the Materials Project"}, "values": {"stable_charges": [1, 0], "transition_levels": [{"charges": "+1/0", "above_valence_band_eV": 0.07, "below_conduction_band_eV": 0.0, "kind": "shallow donor"}]}, "ground_state": {"method": "r²SCAN", "program": "our DFT code", "energy_above_hull_meV_per_atom": 0, "magnetic_order_without_4f_moments": "none"}, "notes_on_the_results": {"notes": ["VASP then ran HSE06 on two of the defect's structures and on the perfect cell, with the atoms held. Those are the states that were stable in r²SCAN or might become so, and the hybrid hasn't tested any other charge. The valence-band top is the perfect cell's highest level, moved by r²SCAN's step from its k-point to the true top, and the gap of 0.1 eV is HSE06's by our DFT code. Spin–orbit coupling is left out, and may narrow that gap by up to a few tenths of an eV. The 4f electrons of Sm are held in the core, so any band edge, level or trapping that they would bring is left out.", "As the Fermi level rises through the gap, the defect's charge goes from +1 to 0. (+1/0) is shallow: no deeper state of its electron was found, and a hydrogen-like model with a calculated band mass of 0.29 free-electron masses binds it by under 0.01 eV. No negative state was found to be stable in the gap.", "Counting from the valence-band top, the study from r²SCAN's energies, in the same gap, has (+1/0) shallow, under 0.01 eV from the conduction-band bottom by a hydrogen-like model.", "At a charge of +1, it has 4 Li at 1.92 to 3.01 Å and 1 Sm at 2.17 Å, where Sb had 7 Li at 2.74 to 3.19 Å and 3 Sm at 3.21 Å (of which 3 Li are now 3.96 to 4.06 Å away and 2 Sm are now 4.22 Å away), and lies 1.3 Å off the site.", "At a charge of −1 the extra electrons spread widely from each of the search's usual starting structures that settled in PBEsol, whose conduction band lies too low. So four distorted starting structures were relaxed again at a k-point where that band lies 0.12 eV higher. The lowest structure that kept those electrons localised gave no such state back at the usual k-point, with its atoms held. A DX centre isn't ruled out.", "With so narrow a gap in r²SCAN the bands are far from parabolic, so the band mass is rough, and so is a shallow level's depth. Only the nearest neighbours are listed, so longer bonds may be left out.", "A shallow level's depth isn't the hybrid's own, since the model takes its mass and permittivity from the study in r²SCAN. The level (+1/0) lies so near the valence-band top that the charge +1 may not be stable.", "In r²SCAN the crystal's bands meet or nearly do, so its step to the valence-band top is rough.", "The remaining notes are on the crystal's structure and ground state.", "The ground state's bands, in r²SCAN, touch or overlap only slightly, and that functional can close a real gap."]}, "run_times": {"this_property": ["Our DFT code, r²SCAN single point, 2 runs (6 atoms): 6 s (100 k-points) and 9 s (320 k-points) on 4 vCPUs (Intel Xeon).", "Our DFT code, HSE06 single point (6 atoms, 144 k-points): 17 s on 16 vCPUs (AMD EPYC).", "Our DFT code, r²SCAN single point with band energies (6 atoms, 196 k-points, bands at 4 k-points): 7 s on 4 vCPUs (Intel Xeon).", "Our DFT code, r²SCAN DFPT permittivity and Born charges with their ground state, stopped by an error (6 atoms, 75 k-points): 41 s on 16 vCPUs (Intel Xeon).", "Our DFT code, HSE06 DFPT permittivity and Born charges with their ground state (6 atoms, 75 k-points): 8.2 min on 16 vCPUs (AMD EPYC).", "Our DFT code, r²SCAN DFPT Γ-point phonons with their ground state (6 atoms, 75 k-points): 5.8 min on 4 vCPUs (Intel Xeon).", "pydefect, finite-size charge corrections, 11 runs: 2 to 3 s each on 4 vCPUs, summing to 25 s.", "Its runs, timed or not, include those on the perfect crystal, and the semilocal search for the defect's structures."]}}